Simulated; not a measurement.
{"formula": "CsNaBiF6", "space_group": "P-31c", "property": "magnetic ground state among collinear orders", "method": {"name": "r²SCAN", "program": "dft", "known_error": "On insulators without a U in our tests, it told rightly whether a magnet has a net moment or is an antiferromagnet in 124 of 135, missed measured ordered moments by 0.4 μB on average, and gave an order to 9 of 22 that really have none. Its competing phases and elements may have used any of our builds. Put on one zero, their energies agreed within 0.13 meV per atom in nine of ten, but about one magnetic run in fifty ended in another state."}, "notes": ["The moments are spins alone, and a site's is that within a sphere whose radius is about 0.4 of its atom's shortest bond.", "The values leave out spin–orbit coupling."], "caution": "Some of these results are doubtful; see the notes after them.", "values": {"magnetic_order": "antiferromagnetic", "kind_of_order_is_decided_in_this_method": true, "net_moment_μB_per_formula_unit": 0.0, "site_moments_μB": {"Bi": [0.14, -0.14], "F": [0.12, -0.12]}, "list_of_orders": [{"order": "the ground state's order (spins opposed in 2/3 of the F–F pairs at 3.41 Å and 1/3 at 4.19 Å)", "energy_meV_per_magnetic_atom": -0.4}, {"order": "spins opposed in 2/3 of the F–F pairs at 3.41 Å and half at 4.19 Å", "energy_meV_per_magnetic_atom": -0.4}, {"order": "spins opposed in 2/3 of the F–F pairs at 3.41 Å and 2/3 at 4.19 Å", "energy_meV_per_magnetic_atom": -0.3}, {"order": "spins opposed in none of the F–F pairs at 3.41 Å and all at 4.19 Å", "energy_meV_per_magnetic_atom": -0.1}, {"order": "parallel spins", "energy_meV_per_magnetic_atom": 0}]}, "structure": {"cell": {"a": 5.998, "c": 12.694}, "sites": [["Cs", "2b", 0, 0, 0], ["Na", "2c", "1/3", "2/3", 0.25], ["Bi", "2d", "2/3", "1/3", 0.25], ["F", "12i", 0.0209, 0.3929, 0.6553]], "relaxed_in": "r²SCAN", "starting_structure": "a calculated one from the Alexandria database"}, "ground_state": {"method": "r²SCAN", "program": "dft", "energy_above_hull_meV_per_atom": 67}, "notes_on_the_results": {"notes": ["By their coarse meshes of k-points, the list's energies can be several meV off.", "Spins are parallel out to 3.20 Å, and opposed in 2/3 of the F–F pairs at 3.41 Å and in 2/3 at 3.46 Å. Each spin is spread over several atoms or lies between them. The spin density's absolute value adds up to 1.11 μB per formula unit, and the moments within atomic spheres, without their signs, to 0.87. The state that counts as parallel spins has a net moment of 1.00 μB per formula unit.", "This is the lowest state found from 11 collinear starts. The list's distances and energies, per Bi or F atom, are from rougher runs with fewer k-points, on the structure relaxed from parallel spins. With the full k-points, and relaxed only where that promised a gain, this state lies 0.4 meV per Bi or F atom below parallel spins. Relaxing this order promised next to no gain, so its structure is the one to which the parallel start relaxed. The list leaves out the starts that lost their opposed spins, or that were compared only on other k-points, and some higher states.", "The ground state's band edges weren't searched for again with spin–orbit coupling, so its gap with that may be too wide.", "Where a spin is spread over several atoms, as here, the gap in r²SCAN was typically about half of HSE06's in our tests.", "By the formula's charges, its Bi has a partly filled s shell, so in the real crystal those ions may split into two valences, and have no moments. In our tests the lowest forms of BaBiO₃, SrBiO₃ and BiO₂ had two Bi sites and no moments."]}}